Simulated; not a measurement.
{"formula": "Zr2AgAl", "space_group": "I4/mmm", "property": "Bader charges", "method": {"name": "r²SCAN, with Bader's analysis of the density", "program": "our DFT code", "known_error": "In our tests on over 100 crystals, our DFT code's and VASP's mean charges of an element differed by 0.01 e in the median, and by about 0.3 e at most, in perchlorates, where our DFT code's match a calculation with all the electrons."}, "notes": ["A Bader charge is not an oxidation state: in a salt it's usually smaller, and in an alloy it also counts how the atoms share the space.", "Our own script averages the atoms' charges, and gives any maximum of the density on a bond between two like atoms of a non-metal or metalloid to those atoms.", "Electrons between the atoms, as in an electride, count as an atom's unless the density has a maximum there."], "structure": {"cell": {"a": 4.379, "c": 8.167}, "sites": [["Zr", "4d", 0, 0.5, 0.25], ["Ag", "2a", 0, 0, 0], ["Al", "2b", 0, 0, 0.5]], "relaxed_in": "r²SCAN", "starting_structure": "a calculated one from the Alexandria database"}, "values": {"mean_charges_e": {"Zr": 0.99, "Ag": -1.3, "Al": -0.68}, "mean_basin_volumes_Å3": {"Zr": 17.1, "Ag": 23.4, "Al": 20.6}}, "ground_state": {"method": "r²SCAN", "program": "our DFT code", "energy_above_hull_meV_per_atom": 102, "magnetic_order": "none"}, "run_times": {"this_property": ["Our DFT code, r²SCAN single point with Bader charges (4 atoms, 15×15×15 k-mesh): 19 s on 4 vCPUs (Intel Xeon)."]}}